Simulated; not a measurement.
{"formula": "RuSbTe", "space_group": "Pmn2_1", "property": "Mössbauer parameters", "of": {"nucleus": "121Sb"}, "method": {"name": "r²SCAN", "program": "dft", "known_error": "In our tests its isomer shifts missed 16 measured ones by 0.5 mm/s on average, and its quadrupole couplings missed 83 measured ones of various elements, three of them Sb's, by 10% in the median."}, "notes": ["The parameters are for atoms at rest. Velocities are for the γ ray of 37.13 keV. The coupling is eQVzz, for the ground level's tabulated quadrupole moment Q of −543 mb (Stone, IAEA, INDC(NDS)-0833, 2021).", "The isomer shift is against InSb, from the density at the nucleus by a straight line that is fitted to the measured shifts of 16 sites. In our tests that line put InSb itself at +0.47 mm/s, and not at zero. How well it ranks similar crystals hasn't been tested.", "Spin–orbit coupling is left out, which can move the gradients at and beside Sb and Te. In our tests it moved some heavy elements' by next to nothing, and Bi's in Bi₂Se₃ by over half."], "caution": "The crystal's structure or ground state is in some doubt; see the notes after the results.", "structure": {"cell": {"a": 3.676, "b": 5.626, "c": 6.557}, "sites": [["Ru", "2a", 0, 0.2448, 0], ["Sb", "2a", 0, 0.4564, 0.3541], ["Te", "2a", 0, 0.0531, 0.6325]], "relaxed_in": "r²SCAN", "starting_structure": "a calculated one from the Open Quantum Materials Database"}, "values": {"sites": {"Sb": {"isomer_shift_mm_per_s": -0.36, "quadrupole_coupling_mm_per_s": 12.92, "Vzz_1e21_V_per_m2": -29.5, "asymmetry": 0.72, "Vzz_axis": "at 13° to its shortest bond (to Ru)"}}}, "ground_state": {"method": "r²SCAN", "program": "dft", "energy_above_hull_meV_per_atom": 94, "magnetic_order": "none"}, "notes_on_the_results": {"notes": ["By Löwdin's projections, Sb's valence shell holds 1.67 s and 3.20 p electrons, of which the p orbital along the axis of Vzz holds 1.21 electrons, and the two across it 0.99 each on average. These counts move charge from anions to cations, so they compare only between sites with like neighbours, and to about 0.03 electron. In our tests such counts followed large changes of a gradient, but not always those of about 10%. In a few test crystals an s electron was worth about −19 mm/s of shift, and a p electron +1.", "The remaining notes are on the crystal's structure and ground state.", "The crystal lies 94 meV per atom above another structure of this formula, one from our own calculations in space group P2_1/c.", "Another structure of this formula, one from the Materials Project in space group P2_1/c, lies 76 meV per atom below the crystal."]}, "run_times": {"this_property": ["r²SCAN single point with electric field gradients (6 atoms, 2,880 k-points): 36 s on 16 vCPUs (Intel Xeon).", "r²SCAN single point with electric field gradients (6 atoms, 1,344 k-points): 86 s on 4 vCPUs (Intel Xeon).", "r²SCAN single point (6 atoms, 660 k-points): 56 s on 4 vCPUs (Intel Xeon).", "Together these used 19 vCPU-minutes."]}}